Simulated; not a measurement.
{"formula": "K3Rh(C2O4)2Cl2·4H2O", "space_group": "C2/m", "property": "spin–orbit splittings at the band edges", "method": {"name": "r²SCAN with spin–orbit coupling", "program": "dft", "known_error": "In our tests on 11 semiconductors with no atom heavier than tellurium, r²SCAN's split-off energies were typically 5% under the measured ones (in Carrier and Wei, arXiv:cond-mat/0403409), while its gaps are usually too narrow, and its spin splittings have had only one test against measurement (Sakano et al., arXiv:1205.3005)."}, "notes": ["The bands, and so the gap, were made self-consistent with spin–orbit coupling, with no atom moved.", "The crystal has an inversion, which with time reversal keeps every level twofold, so no band's spins are split.", "Coordinates of k are in the reciprocal axes of the conventional cell.", "The remaining notes are on the crystal's structure and ground state.", "In our tests on compounds of Rh, Ir, Pd, Pt or Au with oxygen or a halogen, the gap in r²SCAN was typically 30 to 50% narrower than HSE06's, which may itself be too wide."], "structure": {"cell": {"a": 11.627, "b": 11.736, "c": 6.251, "beta": 116.91}, "sites": [["K", "2a", 0, 0, 0], ["K", "4h", 0, 0.2673, 0.5], ["Rh", "2b", 0, 0.5, 0], ["H", "8j", 0.131, 0.2454, 0.0864], ["H", "8j", 0.2127, 0.1586, 0.0316], ["C", "8j", 0.2307, 0.434, 0.392], ["O", "8j", 0.1281, 0.1934, 0.9629], ["O", "8j", 0.1234, 0.387, 0.2414], ["O", "8j", 0.1735, 0.1182, 0.4692], ["Cl", "4i", 0.364, 0, 0.1868]], "relaxed_in": "r²SCAN", "starting_structure": "a calculated one from the Materials Project"}, "values": {"r²SCAN_gap_without_the_coupling_eV": 2.46, "r²SCAN_gap_with_the_coupling_eV": 2.42, "valence_top_at": "zone-boundary point k = (0, 0, 0.5)", "conduction_bottom_at": "near k = (0.42, 0.17, −0.5)", "valence_spin_splitting_meV": 0, "valence_spin_splitting_coefficient_α_eV_Å": 0, "conduction_spin_splitting_meV": 0, "conduction_spin_splitting_coefficient_α_eV_Å": 0}, "ground_state": {"method": "r²SCAN", "program": "dft", "energy_above_hull_meV_per_atom": 53, "magnetic_order": "none"}, "notes_on_the_results": {"notes": ["Without the coupling, the valence edge at the zone-boundary point k = (0, 0, 0.5) has three levels within 129 meV. With it, the second pair of levels there lies 144 meV lower than the first, and the third 245 meV lower. The closest fit to one threefold level has a split-off energy of 169 meV, with the reverse of the coupling's sign in p orbitals. That doesn't count as a value, since the fit misses one of the levels by 20 meV.", "Without the coupling, the conduction edge isn't a threefold level that lies clear of the other bands, so it gets no split-off energy."]}, "run_times": {"this_property": ["r²SCAN+SOC single point with band energies (30 atoms, 24 k-points, with a search for the band edges over many further k-points): 27 s on 16 vCPUs (AMD EPYC)."]}}